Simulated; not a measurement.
{"fragment": "H2", "formula": "H2", "covered_by": "CH3*, 12 in the cell, or 8.6 a nm²", "face": "Al₃Ti(110)", "about": "Part of a network of reactions for the thermal atomic layer deposition of Al3Ti on itself. The slab was cut from the crystal at rev-vdW-DF2's lattice (a = 3.833, c = 8.610 Å), and is 8.1 Å thick, with its lowest 57% of atoms held and Al outermost. In rev-vdW-DF2 it had the lowest surface energy of 23 endings of 9 low-index faces that aren't polar, each in its smallest cell, at chemical potentials midway between those of the film's equilibria with its two neighbouring solids. In rev-vdW-DF2's tests of this slab with Cl, CO and an adatom, a finer k-mesh than the energies' moved an energy of adsorption by up to 0.03 eV (1.9%), a wider cell (where the site was the same) by 0.007 eV (0.5%), and more held layers by 0.07 eV (4.5%), where the percentages are of those energies' mean size.", "method": "Plane-wave PAW DFT in our DFT code. rev-vdW-DF2 made the structures and vibrations, from starts that learned potentials proposed, and r²SCAN+rVV10, optB88-vdW and RPBE are single points on those structures. optB88-vdW is close kin to rev-vdW-DF2, so their agreement shows little. RPBE has no dispersion, so it binds large fragments too weakly, to the slab and to each other. A star marks what is adsorbed. Energies are electronic, with no zero-point energy unless they say so. PET-MAD ran with D3 dispersion. The slab is Al66Ti18, with its lowest 48 atoms held, in a cell of 1.40 nm² by 25 Å, with a dipole correction. Its k-mesh is 2×2 shifted for structures and 3×3 shifted for energies, which are extrapolated from a Gaussian smearing of 0.2 eV. Each energy had a search for lower electronic states. rev-vdW-DF2's also tested for a magnet, and the other methods have spin only where it found one. In a bond or a structure the slab's atoms are marked (s) and the layer's (l), and z is from the slab's highest atom under the layer alone. Atoms count as bonded within 1.22 times the sum of their covalent radii plus 0.1 Å, and hollows of different stacking aren't told apart. Wavenumbers are with the slab held still, so by the reduced mass the stretch of a bond to one of its atoms is too low, by up to about half where that atom is much the lighter. The layer is held still too, so the stretch of a heavy atom's bond to one of its light atoms can be several times too low. The layer's copies are spectators, and whatever the equation names is added to them. Every structure has that same count, which stay whole on the slab but are arranged anew, and its energy is taken against the layer alone, as its own search arranged it, which needn't be the lowest way. What is added can squeeze the spectators into the rest of a small cell, which can cost more than on a wide face at this coverage. Only a metal atom that is added, bare or in a complex, may bond to spectators, and not if one of its ligands is their like. Any other bond to one counts as another species, and so as another step. Whether such a layer would form, or last at a process's temperature, isn't tested here.", "the_layer_alone_in_rev-vdW-DF2": {"copies_by_their_bonds": {"C to 1 Al": 12}}, "known_errors": ["Against 9 binding energies of H, O and small molecules on Ru, Rh and Ir, derived from measurements, the mean absolute error was 0.33 eV (29% of the mean size) in rev-vdW-DF2, 0.49 (43%) in r²SCAN+rVV10, 0.33 (29%) in optB88-vdW and 0.29 (25%) in RPBE. In rev-vdW-DF2, all of them were too strong. RPBE's error is mostly that of NH₃ and two alkanes, which it binds too weakly or not at all. In rev-vdW-DF2, 7 differences between them of over 0.2 eV (0.61 on average) were 25% off, and 100% had the right sign. So rev-vdW-DF2 missed our pass mark (0.2 eV and 25%, with differences under 50% off and 85% right in sign). Trends between faces are barely tested. No measured case had a halogen, a precursor or a large ligand, or was on Mo or a compound.", "That check is of clean faces. Among spectators only two values were checked, water's binding among O on Ru and CO's barrier to burning among O on Rh (with 0.44 of a layer, against the measured 0.5), and the mean absolute error was 0.18 eV (20% of the mean size) in rev-vdW-DF2, 0.33 (37%) in r²SCAN+rVV10, 0.18 (21%) in optB88-vdW and 0.27 (30%) in RPBE. These are too few for a pass.", "A lower arrangement may exist. A fragment that is no step's reactant has seldom had such a start.", "Of 161 random states and tops on covered faces, a search twice as long from another seed found one lower by over 0.1 eV for 29 (18%), by 1.12 eV at most, and only a higher one for 25. It found one for 1 of the 2 that had none.", "In 14 random cases with no spin in the narrower cells, VASP's r²SCAN+rVV10 gave the saddles' heights over their two ends within 0.008 eV of this program's on average (1.0% of their mean size), and 0.04 eV at worst."], "search": "The learned potential PET-MAD relaxed 56 starts, and then 32 changes to the lowest. The starts brought the free molecule down onto the layer or into a hole in it, or took its poses from the clean face, so a lower form may lie behind a barrier. Some were set aside, as one of the slab's atoms left its site (5 starts). Another learned potential relaxed the lowest again. DFT relaxed 5 of the proposed structures.", "reaction": "H2(g) → H2*", "its_energy_eV": {"covered": {"rev-vdW-DF2": -0.06, "r²SCAN+rVV10": -0.05, "optB88-vdW": -0.08, "RPBE": 0.01, "range": "0.09 eV, of values near zero (0.03 eV without RPBE)", "signs": "too near zero to tell"}, "clean": {"rev-vdW-DF2": -0.05, "r²SCAN+rVV10": -0.05, "optB88-vdW": -0.06, "RPBE": 0.01}}, "rise_from_the_clean_face_eV": {"rev-vdW-DF2": -0.01, "r²SCAN+rVV10": 0.0, "optB88-vdW": -0.02, "RPBE": 0.0, "range": "0.02 eV, of values near zero (0.02 eV without RPBE)", "signs": "too near zero to tell"}, "in_rev-vdW-DF2": {"bonded": "it lies clear of the slab", "bonded_on_the_clean_face": "no bond to the slab", "bonds_to_the_slab_Å": "none, and the nearest contact is 4.84 Å", "own_bonds_Å": {"H1–H2": 0.75}, "bader_charge_e": -0.0, "bader_charges_e": {"H1": -0.0, "H2": -0.0}, "work_function_eV": {"the_layer_alone": 4.63, "with_it": 4.62}, "wavenumbers_cm-1": "77 100 138 143 176 4281", "to_the_nearest_spectators_Å": ["H1–H(l) 2.57", "H2–H(l) 2.72", "H2–H(l) 2.78"], "structure_Å": "H1 0.00 0.00 4.15; H2 -0.69 -0.24 4.31; H(l) 0.73 1.54 2.23; H(l) -0.54 -2.33 2.56; H(l) -2.21 0.71 2.18"}, "doubts": ["Some of these results are doubtful; see the notes after them."], "notes_on_the_results": {"doubts": ["The layer itself may not last. In rev-vdW-DF2 a structure of it in which one of the slab's atoms left its site lay 0.73 eV lower, and was set aside."]}, "run_times": ["a search for a fragment's layers with the learned potential PET-MAD (172 atoms): 10,396 s on 16 vCPUs (AMD EPYC).", "anneals by molecular dynamics, and relaxations with a learned potential, and not DFT (132 atoms): 80 s on one shared H100.", "relaxations with a learned potential, and not DFT, 2 runs (132 to 134 atoms): 3 s each on one shared H100.", "rev-vdW-DF2 relaxation of a slab in our DFT code, 9 runs (132 to 134 atoms): 74 to 482 s each on 16 vCPUs (AMD EPYC, Intel Xeon).", "rev-vdW-DF2 single point on a slab in our DFT code, with a search for lower electronic states, 3 runs (132 to 134 atoms): 18 to 210 s each on 16 vCPUs (AMD EPYC).", "a search for a fragment's poses with the learned potential PET-MAD (86 atoms): 191 s on 16 vCPUs (Intel Xeon).", "a search for a fragment's poses among spectators with the learned potential PET-MAD (134 atoms): 494 s on 16 vCPUs (Intel Xeon).", "r²SCAN+rVV10 single point on a slab in our DFT code, with a search for lower electronic states, 2 runs (132 to 134 atoms): 151 to 167 s each on 16 vCPUs (AMD EPYC, Intel Xeon).", "optB88-vdW single point on a slab in our DFT code, with a search for lower electronic states, 2 runs (132 to 134 atoms): 51 to 67 s each on 16 vCPUs (AMD EPYC, Intel Xeon).", "RPBE single point on a slab in our DFT code, with a search for lower electronic states, 2 runs (132 to 134 atoms): 49 to 50 s each on 16 vCPUs (AMD EPYC, Intel Xeon).", "rev-vdW-DF2 force constants of an adsorbate by finite differences in our DFT code (134 atoms): 205 s on 16 vCPUs (AMD EPYC)."]}